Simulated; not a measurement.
{"property": "adsorption energy", "adsorbate": "NH2", "adsorbate_name": "amino radical", "adsorbate_formula": "H2N", "surface": "bare α-Al₂O₃(0001)", "series": ["Adsorption of NHx on bare α-Al₂O₃(0001), changing the number of H", "Adsorption of the radicals CH3, NH2, OH and F on bare α-Al₂O₃(0001), changing the element", "Adsorption of NH2 on bare oxides, changing the oxide", "Adsorption of NH2 on bare Al₂O₃, changing its form and face", "Adsorption of NH2 on α-Al₂O₃(0001), changing how the surface is ended"], "definition": "The energy of the slab with one adsorbate, less those of the relaxed clean slab and the free adsorbate, so that a negative one means binding. It has no zero-point, thermal or spin–orbit term.", "method": "Plane-wave PAW DFT, with a dipole correction and Gaussian smearing of 0.01 eV, extrapolated to none. r²SCAN+rVV10 relaxed the slabs at a cutoff of 570 eV with the Γ point. rev-vdW-DF2, RPBE-D3, HSE06-D3 and ωB97M-V are self-consistent single points on those structures, at 510 eV (570 for ωB97M-V). D3 is the dftd3 library's, with zero damping for RPBE and Becke–Johnson damping for HSE06. The free adsorbate is in a box, at Γ. The DFT code's cutoffs are the middle of a smooth edge, and its single points have its search for lower electronic states. Its runs with the adsorbate are spin-polarised, with the total moment held.", "slab": "The slab was cut from the bulk crystal, with 4 Al–O₃–Al layers, of which the lowest is held. Its back is bare and relaxed. Its cell has 56 Al and 84 O, and one adsorbate on one side, which is 0.73 per nm².", "search": "The learned potential PET-MAD with D3 proposed poses from 80 starts and 24 further moves. DFT took a few steps in 1 trial, and went on to relax 1. The search was for the whole molecule, and didn't look for its reactions, whose products may lie much lower. Starts were put in contact, so a barrier may lie between the gas and a structure here.", "known_errors": "Against 25 measured energies of small molecules on bare MgO, TiO₂ and ZnO, r²SCAN+rVV10 passed our check. It missed them by 0.12 eV on average (20% of their mean), always binding too strongly, and changes between like cases by 0.08 eV (23%). The other methods' errors in the energies were 9% in rev-vdW-DF2, 17% in RPBE-D3, 24% in HSE06-D3 and 19% in ωB97M-V. None of those adsorbates was a radical or a reactive fragment, so this case counts as unchecked. In 76 adsorptions of molecules on silicon and, less often, its oxide and nitride, mostly weak ones, the mean differences from our values corrected to CCSD(T) were 8% (0.05 eV) for r²SCAN+rVV10, 10% for rev-vdW-DF2, 12% for ωB97M-V, 15% for RPBE-D3 and 17% for HSE06-D3. In 70 random cases, two searches that were at least as thorough as this one differed by over 0.05 eV in five (by up to 1.2 eV, or about 50%), and in a sixth only one of them found a minimum with the molecule whole. So a lower structure is missed in a few per cent or more. In 25 cases, 1.3 to 2 times the area moved the energy by 0.02 eV on average (1%), and 0.19 at most. In 27 cases on nine crystalline faces, a slab half as thick again moved it by 0.01 eV on average (1%) and 0.08 at most, but on rutile TiO₂(110) the thickness moved it by up to 0.3 eV (12%).", "adsorption_energy_eV": {"r²SCAN+rVV10": -1.72, "rev-vdW-DF2": -1.79, "RPBE-D3": -1.64, "HSE06-D3": -1.58, "ωB97M-V": -1.45}, "agreement": "The 5 functionals agree on the sign. They span 0.34 eV, or 20% of r²SCAN+rVV10's value.", "in_r²SCAN+rVV10": {"geometry": {"about": "A bond here is a distance within 0.4 Å of the sum of two covalent radii, or 0.3 Å with H.", "binding": "Its N is bonded to 1 Al of the surface.", "bonds_to_the_surface": {"adsorbate N (which had bonds to 2 H) to surface Al (which had bonds to 3 O)": {"ang": [1.9], "bond_index_ICOBI": [0.51]}}, "height_of_its_lowest_N_over_the_outermost_Al_and_O_ang": 2.19, "its_most_changed_bonds_free_and_adsorbed_ang": {"N–H": [[1.026, 1.016], [1.026, 1.016]]}, "angles_free_and_adsorbed_deg": {"at its bonded N": [[102.8], [109.8]]}, "largest_move_in_the_slab_but_for_H_ang": {"Al": 0.33}, "shortest_distance_to_its_periodic_images_ang": 10.95}, "parts_of_the_energy_eV": {"straining_the_slab": 0.39, "straining_the_adsorbate": 0.03, "joining_the_two_in_those_shapes": -2.14}, "rVV10's_term_within_the_whole_eV": -0.11, "bader_charges_e": {"net_on_the_adsorbate's_atoms": -0.19, "at_its_closest_bonds_before_and_after": {"adsorbate N (which had bonds to 2 H)": [-0.67, -1.03], "surface Al (which had bonds to 3 O)": [2.55, 2.57]}}, "dipole_of_the_free_adsorbate_debye": 1.77, "shift_of_the_vacuum_level_on_adsorption_eV": -0.41, "moments_muB": {"free_adsorbate": 1.0, "clean_slab": 0.0, "slab_with_the_adsorbate": 1.0, "of_which_on_the_adsorbate_by_hirshfeld": 0.71}, "vibrations": {"about": "Harmonic and unscaled. The slab is fixed but for atoms bonded to the adsorbate (unless 6.5 or more times as heavy as their partner), so some modes are partly the slab's. The zero-point change is with all of it fixed. The adsorbed list has only modes with over 12% of their kinetic energy on the adsorbate. Modes against the surface are rough, and those under 100 cm⁻¹ aren't listed.", "free_per_cm": [3455, 3361, 1531], "adsorbed_per_cm": [3587, 3482, 1534, 667, 659, 611, 525, 471, 289, 284, 110], "change_of_zero_point_energy_on_adsorption_eV": 0.15}, "structure": {"about": "In Å, from the slab's nearest atom, with z along the outward normal.", "cell_ang": [[12.576, 0.0, 0.0], [-6.288, 10.891, 0.0], [0.0, 0.0, 24.0]], "adsorbate": ["N -0.61 -0.42 1.75", "H -0.44 -1.33 2.17", "H -1.51 -0.06 2.06"], "nearest_atoms_of_the_slab": ["Al 0.00 0.00 0.00", "O -1.27 -1.05 -0.55", "O -0.29 1.62 -0.49", "O -2.93 0.94 -0.46", "O 1.53 -0.60 -0.48", "O 0.59 -3.02 -0.45", "O -3.88 -1.47 -0.47", "Al -0.91 -2.61 -1.36", "O -2.03 -3.71 -0.47", "Al -2.71 -0.52 -1.64"]}}, "orbital_levels_from_the_vacuum_eV": {"about": "A thin slab's edges differ from a thick crystal's, and may be those of either face. An empty level within 1.2 eV of the vacuum is left out.", "r²SCAN+rVV10": {"clean_slab_over_the_whole_zone": {"highest_filled": -6.63, "lowest_empty": -1.29}, "free_adsorbate": {"highest_filled": -7.51, "lowest_empty": -3.56}, "with_the_adsorbate_on_the_mesh": {"highest_filled": -6.19, "lowest_empty": -4.93, "shares_of_those_on_the_adsorbate": [0.0, 0.7]}}, "HSE06": {"clean_slab_over_the_whole_zone": {"highest_filled": -7.37}, "free_adsorbate": {"highest_filled": -8.4, "lowest_empty": -3.23}, "with_the_adsorbate_on_the_mesh": {"highest_filled": -6.87, "lowest_empty": -4.59, "shares_of_those_on_the_adsorbate": [0.01, 0.74]}}}, "runs_below": "They are those on the slab with its adsorbate, and any that ran out of memory. The references' had like inputs, and are left out with their warnings. The first steps were stopped after six on purpose, which the DFT code can call a failure.", "run_times": ["search for poses with the learned potential PET-MAD-S 1.6.0 and D3 (143 atoms): 1,151 s on 16 vCPUs (AMD EPYC).", "r²SCAN+rVV10 first steps from several poses in the DFT code (143 atoms): 187 s on 8 vCPUs (AMD EPYC).", "r²SCAN+rVV10 relaxation (143 atoms): 158 s on 8 vCPUs (AMD EPYC).", "r²SCAN+rVV10 forces at displaced structures, for vibrations, in the DFT code (143 atoms): 1,507 s on 8 vCPUs (AMD EPYC).", "r²SCAN+rVV10 single point (143 atoms): 391 s on 8 vCPUs (AMD EPYC).", "rev-vdW-DF2 and RPBE single points (143 atoms): 224 s on 8 vCPUs (AMD EPYC).", "HSE06 single point (143 atoms): 23 s on one H200.", "ωB97M-V single point (143 atoms): 36 s on one H200."]}